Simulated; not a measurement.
{"formula": "Mg2CoH5", "space_group": "P4/nmm", "property": "elastic stiffness", "method": {"name": "r²SCAN, from the stresses under strains of about 1% with the atoms relaxed, at 0 K", "program": "dft", "known_error": "In our tests of r²SCAN on semiconductors and insulators without moments, the bulk modulus was typically 6% from the measured one (167 crystals), and the shear modulus 4%, mostly too high (57)."}, "notes": ["The constants are the independent ones, in Voigt's notation, with x along a and y in the plane of a and b.", "The first three moduli are a polycrystal's, as Hill's means of Reuss's and Voigt's bounds, and they give the sound speeds and the Debye temperature. The hydrostatic bulk modulus is a single crystal's, in the limit of zero pressure. The minimum conductivity is Cahill's estimate of what vibrations alone would carry in the same solid fully disordered, at high temperature, and isn't the crystal's.", "An elastically stable crystal can still have unstable vibrations."], "caution": "The crystal's structure or ground state is in some doubt; see the notes after the results.", "structure": {"origin_choice": 2, "cell": {"a": 4.415, "c": 6.542}, "sites": [["Mg", "2a", 0.75, 0.25, 0], ["Mg", "2b", 0.75, 0.25, 0.5], ["Co", "2c", 0.25, 0.25, 0.2422], ["H", "2c", 0.25, 0.25, 0.0062], ["H", "8j", 0.0092, 0.0092, 0.2704]], "relaxed_in": "r²SCAN", "starting_structure": "a calculated one from the Materials Project"}, "values": {"bulk_modulus_GPa": 76.5, "shear_modulus_GPa": 60.3, "young_modulus_GPa": 143, "poisson_ratio": 0.19, "elastically_stable": true, "elastic_constants_GPa": {"C11": 162, "C12": 39.8, "C13": 30.3, "C33": 164, "C44": 55.0, "C66": 63.2}, "density_g_per_cm3": 2.93, "hydrostatic_bulk_modulus_GPa": 76.5, "bulk_modulus_bounds_GPa": [76.5, 76.5], "shear_modulus_bounds_GPa": [60.1, 60.5], "universal_anisotropy_index": 0.03, "bulk_over_shear_modulus": 1.27, "young_moduli_along_x_y_z_GPa": [149, 149, 155], "linear_compressibilities_along_x_y_z_per_TPa": [4.28, 4.28, 4.52], "longitudinal_sound_speed_km_per_s": 7.32, "transverse_sound_speed_km_per_s": 4.53, "mean_sound_speed_km_per_s": 5.0, "debye_temperature_K": 745, "minimum_lattice_thermal_conductivity_W_per_m_K": 2.3}, "measured": ["Measured: density 2.882 g/cm³."], "ground_state": {"method": "r²SCAN", "program": "dft", "energy_above_hull_meV_per_atom": 0, "magnetic_order": "none"}, "notes_on_the_results": {"notes": ["The remaining notes are on the crystal's structure and ground state.", "In r²SCAN, a gap as narrow as this crystal's is often half the real one, or less."]}, "run_times": {"this_property": ["r²SCAN relaxation in a fixed cell for the elastic constants, 4 runs (16 atoms, 2,475 k-points): from 74 s (5 steps) to 2.3 min (6 steps) on 16 vCPUs (AMD EPYC), summing to 7.0 min."]}}